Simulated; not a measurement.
{"formula": "C7H6BFO2", "space_group": "P-1", "property": "orbital make-up of the electronic states", "method": {"name": "r²SCAN+rVV10, with Löwdin's projections of the states", "program": "our DFT code", "known_error": "In our tests on 61 crystals, our DFT code and VASP agreed within 0.05 eV on a centre and 1 point on a share nine times in ten, but another choice of orbitals often changes a share by 10 to 60% of itself, and typically moves a centre by 0.1 eV, or by 0.3 for an early metal's d and 0.7 for a metal's p."}, "notes": ["Our DFT code projects the states on free atoms' orbitals, made orthogonal by Löwdin's method, and our own script averages over energy, so counts and shares are approximate.", "A shell's centre is the mean energy of the middle 80% of its filled states, over all its element's atoms, and its marks are the means around their 10% and 90% points. Its count includes its share of the bonds, so a formally empty shell has one too.", "What a shell has below the lowest energy that is counted, as in the 2s bands of N, O and F, is left out, so its count can be short.", "Energies are from the valence-band top, and states are counted down to −12 eV. A shell may have gaps between its marks, so its centre is a mean and needn't be a level. Weight in a distant band can pull a mark far out, and the centre too.", "The shares of the highest filled and the lowest empty state are means over any states that are degenerate with them. Those within 0.3 eV can differ, since a flatter band nearby can outweigh that state.", "The rest of the states lies in shells that aren't named, such as most elements' outer s, or in no orbital, as between the atoms.", "The remaining notes are on the crystal's structure and ground state.", "In a crystal of molecules, the gap in r²SCAN+rVV10 was typically 35 to 45% narrower than by G₀W₀ in our tests."], "structure": {"cell": {"a": 3.778, "b": 6.251, "c": 13.835, "alpha": 97.7, "beta": 92.81, "gamma": 100.65}, "sites": [["C", "2i", 0.0126, 0.1666, 0.1084], ["C", "2i", 0.0273, 0.6201, 0.3108], ["C", "2i", 0.0684, 0.7303, 0.7933], ["C", "2i", 0.0737, 0.496, 0.2222], ["C", "2i", 0.1573, 0.481, 0.6181], ["C", "2i", 0.2511, 0.8366, 0.7232], ["C", "2i", 0.2894, 0.7063, 0.6369], ["H", "2i", 0.1352, 0.7956, 0.3256], ["H", "2i", 0.1649, 0.0349, 0.1127], ["H", "2i", 0.2016, 0.3892, 0.5492], ["H", "2i", 0.2319, 0.8988, 0.9399], ["H", "2i", 0.3583, 1.0118, 0.7349], ["H", "2i", 0.4248, 0.2945, 0.9565], ["B", "2i", 0.2711, 0.5405, 0.1296], ["O", "2i", 0.2266, 0.3416, 0.0664], ["O", "2i", 0.4615, 0.7283, 0.1055], ["F", "2i", 0.4646, 0.8043, 0.5668]], "relaxed_in": "r²SCAN+rVV10", "starting_structure": "a measured one from the Crystallography Open Database"}, "values": {"filled_shells": {"C 2p": {"electrons_per_atom": 2.8, "centre_eV": -4.38, "lower_mark_eV": -8.9, "upper_mark_eV": -0.4}, "H 1s": {"electrons_per_atom": 0.6, "centre_eV": -5.58, "lower_mark_eV": -9.5, "upper_mark_eV": -2.1}, "B 2p": {"electrons_per_atom": 1.3, "centre_eV": -4.66, "lower_mark_eV": -8.5, "upper_mark_eV": -2.1}, "O 2p": {"electrons_per_atom": 4.8, "centre_eV": -4.26, "lower_mark_eV": -8.3, "upper_mark_eV": -1.6}, "F 2p": {"electrons_per_atom": 5.3, "centre_eV": -5.43, "lower_mark_eV": -8.8, "upper_mark_eV": -2.7}}, "shares_within_0.3_eV_of_the_valence_band_top_percent": {"C 2p": 85, "F 2p": 7, "O 2p": 5, "H 1s": 2, "B 2p": 1, "the rest": 1}, "shares_within_0.3_eV_of_the_conduction_band_bottom_percent": {"C 2p": 75, "B 2p": 12, "O 2p": 5, "F 2p": 2, "H 1s": 1, "the rest": 5}, "shares_of_the_highest_filled_state_percent": {"C 2p": 94, "H 1s": 3, "O 2p": 2}, "shares_of_the_lowest_empty_state_percent": {"C 2p": 80, "B 2p": 5, "O 2p": 4, "F 2p": 2, "H 1s": 1, "the rest": 8}}, "ground_state": {"method": "r²SCAN+rVV10", "program": "our DFT code", "energy_above_hull_meV_per_atom": 257, "magnetic_order": "none"}, "notes_on_the_results": {"notes": ["The remaining notes are on the crystal's structure and ground state.", "Its volume ends 5% smaller than in the measured structure from which it began. The calculation leaves out thermal and zero-point expansion."]}, "run_times": {"this_property": ["Our DFT code, r²SCAN+rVV10 single point with density of states (34 atoms, 84 k-points, 540-point k-mesh for the density of states): 54 s on 16 vCPUs (AMD EPYC)."]}}